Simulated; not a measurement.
{"formula": "Co3IrGa4", "space_group": "I4/mmm", "property": "orbital make-up of the electronic states", "method": {"name": "r²SCAN, with Löwdin's projections of the states", "program": "our DFT code", "known_error": "In our tests on 61 crystals, our DFT code and VASP agreed within 0.05 eV on a centre and 1 point on a share nine times in ten, but another choice of orbitals often changes a share by 10 to 60% of itself, and typically moves a centre by 0.1 eV, or by 0.3 for an early metal's d and 0.7 for a metal's p."}, "notes": ["Our DFT code projects the states on free atoms' orbitals, made orthogonal by Löwdin's method, and our own script averages over energy, so counts and shares are approximate.", "A shell's centre is the mean energy of the middle 80% of its filled states, over all its element's atoms, and its marks are the means around their 10% and 90% points. Its count includes its share of the bonds, so a formally empty shell has one too.", "Energies are from the Fermi level, and states are counted down to −12 eV, or −17 for Ga 4s and Ga 4p. A shell may have gaps between its marks, so its centre is a mean and needn't be a level. Weight in a distant band can pull a mark far out, and the centre too.", "Densities of states are of both spins, and are converged to about 5%, except beside narrow peaks and in dips. Those at the Fermi level are averaged over about 0.1 eV, so beside a steep edge they take in its tail.", "The rest of the states lies in shells that aren't named, such as most elements' outer s, or in no orbital, as between the atoms. Most metals' empty p shells aren't projected on, so their neighbours' counts and shares take in part of that weight.", "These states are calculated without spin–orbit coupling, which would split Ir 5d.", "The remaining notes are on the crystal's structure and ground state.", "r²SCAN puts the magnetic metals Cr, Fe and Co too low in energy beside many of their compounds, so one that has been made can seem unstable, most of all where that element is among its competing phases.", "r²SCAN can give a metal moments that are too large, or that the real one lacks, and can choose the wrong order."], "caution": "The crystal's structure or ground state is in some doubt; see the notes after the results.", "values": {"filled_shells": {"Co 3d": {"electrons_per_atom": 8.0, "centre_eV": -1.85, "lower_mark_eV": -3.9, "upper_mark_eV": -0.8}, "Ir 5d": {"electrons_per_atom": 8.1, "centre_eV": -3.39, "lower_mark_eV": -6.1, "upper_mark_eV": -1.2}, "Ga 4s": {"electrons_per_atom": 1.0, "centre_eV": -8.02, "lower_mark_eV": -11.0, "upper_mark_eV": -4.5}, "Ga 4p": {"electrons_per_atom": 2.3, "centre_eV": -4.79, "lower_mark_eV": -9.3, "upper_mark_eV": -1.5}}, "states_at_the_fermi_level_per_eV_per_atom": 0.28, "mean_states_per_eV_per_atom_in_ranges_from_the_fermi_level": {"−1.5 to 0 eV": 1.06, "−0.3 to 0 eV": 0.31, "0 to 0.3 eV": 0.26, "0 to 1.5 eV": 0.43}, "shares_at_the_fermi_level_percent": {"Co 3d": 56, "Ga 4p": 20, "Ir 5d": 14, "Ga 4s": 2, "the rest": 8}, "states_at_the_fermi_level_per_eV_per_atom_of_its_element": {"Co 3d": 0.42, "Ir 5d": 0.3, "Ga 4s": 0.013, "Ga 4p": 0.11}}, "structure": {"cell": {"a": 4.145, "c": 11.49}, "sites": [["Co", "2a", 0, 0, 0], ["Co", "4e", 0, 0, 0.249], ["Ir", "2b", 0, 0, 0.5], ["Ga", "8g", 0, 0.5, 0.1307]], "relaxed_in": "r²SCAN", "starting_structure": "a calculated one from the Alexandria database"}, "ground_state": {"method": "r²SCAN", "program": "our DFT code", "energy_above_hull_meV_per_atom": 33, "magnetic_order": "ferrimagnetic", "kind_of_order_is_decided_in_this_method": false}, "notes_on_the_results": {"notes": ["Within 1.5 eV of the Fermi level the density of states, per eV and atom and averaged over about 0.1 eV, is highest (1.86) at −1.30 eV. It stays above half of that from −2.18 to −0.68 eV, which reaches beyond those 1.5 eV. Within 1.5 eV of the Fermi level it is lowest (0.25) at +0.25 eV.", "The remaining notes are on the crystal's structure and ground state.", "The magnetic order is undecided, since the lowest states are too close to rank with confidence."]}, "run_times": {"this_property": ["Our DFT code, r²SCAN single point with density of states (8 atoms, 9×9×9 k-mesh, 17×17×17 k-mesh for the density of states, spin-polarised): 46 s on 16 vCPUs (AMD EPYC)."]}}